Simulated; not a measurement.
{"formula": "Si", "space_group": "Fd-3m", "property": "a dopant's or impurity's charge states, levels and formation energy", "of": {"defect": "Br on Si's site"}, "series": ["Guests on Si's site in Si (Fd-3m)", "Br on Si's site in different crystals"], "results": {"r²SCAN": {"method": {"name": "r²SCAN supercell at one k-point, searched from several starting structures in PBEsol, corrected for its size, and set against HSE06's band edges, with the energies of the states that are stable or nearly so from a larger supercell of 128 atoms at four k-points", "program": "VASP 6.6.1 for the supercells and the alignment of the band edges, and our DFT code for the host's permittivities, gap in HSE06 and competing phases, with our own scripts for the search, the relaxations and the size correction", "known_error": "As it's run here, against 16 measured levels of s and p elements on a site (12 in Si or Ge), this method was 0.09 eV off on average, or 7% of the gap (34% at worst), where guessing mid-gap is 31% off. That passed our mark. It gave no value for 2 more. The tests of the method as it's run here weren't blind: the calculation, and our rules for which values count, were refined after results on those cases had been seen, though nothing was fitted to them. Formation energies were checked only for 8 interstitial 3d metals in Si, and were 0.43 eV (16%) from measured ones on average, and mostly too low.", "formation_energies": "They are VASP's, all shifted by under 0.01 eV, which is our DFT code's difference from it on single points at a charge of +1, each with its own elements. That is because VASP's PAW files here are lighter."}, "values": {"host_band_gap_in_HSE06_eV": 1.14, "stable_charges": [2, 1, 0], "transition_levels": [{"charges": "+2/+1", "above_valence_band_eV": 0.25, "below_conduction_band_eV": 0.89}, {"charges": "+1/0", "above_valence_band_eV": 0.91, "below_conduction_band_eV": 0.23}], "formation_energy_with_fermi_level_at_valence_band_top_eV": {"+3": 3.66, "+2": 3.26, "+1": 3.51, "0": 4.42, "-1": 5.82}, "formation_energy_with_fermi_level_in_mid_gap_eV": 4.08, "growth_for_these_energies": {"favours_the_defect": "most", "chemical_potentials_from_elements_at_0_K_eV": {"Br": -1.15, "Si": 0.0}, "in_equilibrium_with": ["solid SiBr₄ from the Materials Project"]}, "unpaired_electrons": {"+2": 1, "+1": 0, "0": 1}, "capture_of_a_carrier": {"check_of_the_relaxation_energy": {"method": "r²SCAN in VASP, on its own structures, corrected for each cell's size", "in_the_first_supercell_at_one_k_point_eV": 0.05, "in_128_atoms_with_four_k_points_eV": 0.02}, "charge_before": 2, "captures": "electron", "zero_phonon_line_eV": 0.89, "relaxation_energy_eV": 0.05, "mean_phonon_energy_meV": null, "huang_rhys_factor": null, "classical_barrier_to_nonradiative_capture_eV": null, "emission_peak_if_radiative_eV": 0.85, "emission_width_at_300_K_eV": 0.12}}, "bader_charges": {"method": "Bader's partition of r²SCAN's density in our DFT code, on VASP's structures and spins, in units of e. They are usually much smaller than formal charges.", "doubt": "For this defect, or for many in silicon, our DFT code warned of the partition, or left some electrons in basins without a nucleus. So all these charges may be far off.", "by_the_cell's_charge": {"+2": {"guest": -0.52, "atom_that_it_replaces": 0.0, "nearest_neighbours": [{"element": "Si", "count": 4, "mean_charge": -0.44, "in_the_perfect_crystal": 0.0}]}, "+1": {"guest": -0.51, "atom_that_it_replaces": 0.0, "nearest_neighbours": [{"element": "Si", "count": 4, "mean_charge": -0.47, "in_the_perfect_crystal": 0.0}]}, "0": {"guest": -0.55, "atom_that_it_replaces": 0.0, "nearest_neighbours": [{"element": "Si", "count": 4, "mean_charge": -0.38, "in_the_perfect_crystal": 0.0}]}}}, "second_code": {"method": "Our DFT code repeated the stable states in r²SCAN as single points on VASP's structures and spins, with its own PAW files and its own energies of the elements. It then searched each for a lower electronic state, with the spin free and the atoms held. The structures, the band edges, any change in a larger supercell and any hydrogen-like estimate are taken from the first calculation, so those aren't checked.", "levels_above_valence_band": {"(+2/+1)": {"VASP_eV": 0.25, "dft_eV": 0.25, "difference_as_percent_of_the_gap": 0.4}, "(+1/0)": {"VASP_eV": 0.91, "dft_eV": 0.91, "difference_as_percent_of_the_gap": -0.4}}, "formation_energy_from_the_elements_in_mid_gap": {"VASP_eV": 2.94, "dft_eV": 2.94, "difference_as_percent": 0.0}, "search_by_charge": {"+2": "It found no state more than 0.05 eV lower.", "+1": "It found no state more than 0.05 eV lower.", "0": "It found no state more than 0.05 eV lower."}}, "g0w0": {"method": "Our DFT code ran G₀W₀ from r²SCAN, without spin–orbit coupling, on the host's own cell, with a k-mesh of 5×5×5, and on the defect's closed shells, with the supercell's 54 sites and one k-point. A closed shell's quasiparticle gives the level with the atoms held, and our own code corrects that for the cell's size, taking its charge as a point. VASP's energy of the relaxation that follows is added where an electron leaves, and subtracted where one arrives. A level that takes several electrons at once is the mean of its steps. These levels weren't converged in the cell's size or checked against measurements, and a d or f level can depend strongly on the functional from which G₀W₀ starts.", "host's_gap_eV": 1.29, "levels": {"(+2/+1)": {"r²SCAN's_level_as_percent_of_HSE06's_gap": 22, "G₀W₀'s_level_above_its_valence_band_eV": 0.35, "as_percent_of_its_gap": 27, "steps": [{"from_charge": 1, "to_charge": 2, "G₀W₀'s_level_with_the_atoms_held_eV": 0.27, "r²SCAN's_relaxation_energy_eV": 0.06, "change_in_a_larger_supercell_eV": 0.02}]}, "(+1/0)": {"r²SCAN's_level_as_percent_of_HSE06's_gap": 80, "G₀W₀'s_level_above_its_valence_band_eV": 0.99, "as_percent_of_its_gap": 76, "steps": [{"from_charge": 1, "to_charge": 0, "G₀W₀'s_level_with_the_atoms_held_eV": 1.29, "doubt": "Relaxed from its copy nearest the initial structure, the final state lies 0.29 eV higher in this supercell, so the relaxation energy is unsure by at least that difference.", "change_in_a_larger_supercell_eV": 0.01}]}}}}, "HSE06": {"method": {"name": "HSE06 supercell at one k-point, with the atoms relaxed from where r²SCAN left them after a search in PBEsol, and also from where the other hybrid did, and corrected for its size, with r²SCAN's changes of energy in a larger supercell of 128 atoms at four k-points", "program": "Our DFT code, after the semilocal runs in VASP 6.6.1, with our own scripts for the search, the relaxations and the size correction", "known_error": "As it's run here, against 18 measured levels of s and p elements on a site (13 in Si or Ge), this method was 0.08 eV off on average, or 9% of the gap (36% at worst), and mostly too high, where guessing mid-gap is 32% off. That passed our mark. The tests of the method as it's run here weren't blind: the calculation, and our rules for which values count, were refined after results on those cases had been seen, though nothing was fitted to them."}, "values": {"host_band_gap_eV": 1.14, "stable_charges": [2, 1, 0], "transition_levels": [{"charges": "+2/+1", "above_valence_band_eV": 0.25, "below_conduction_band_eV": 0.89}, {"charges": "+1/0", "above_valence_band_eV": 0.92, "below_conduction_band_eV": 0.22}], "capture_of_a_carrier": {"check_of_the_relaxation_energy": {"method": "r²SCAN in VASP, on its own structures, corrected for each cell's size", "in_the_first_supercell_at_one_k_point_eV": 0.05, "in_128_atoms_with_four_k_points_eV": 0.02}, "charge_before": 2, "captures": "electron", "zero_phonon_line_eV": 0.89, "relaxation_energy_eV": 0.03, "mean_phonon_energy_meV": null, "huang_rhys_factor": null, "classical_barrier_to_nonradiative_capture_eV": null, "emission_peak_if_radiative_eV": 0.86, "emission_width_at_300_K_eV": 0.09}}}, "DD-RSH-CAM": {"method": {"name": "DD-RSH-CAM supercell at one k-point, with the atoms relaxed from where r²SCAN left them after a search in PBEsol, and corrected for its size, with r²SCAN's changes of energy in a larger supercell of 128 atoms at four k-points", "program": "Our DFT code, after the semilocal runs in VASP 6.6.1, with our own scripts for the search, the relaxations and the size correction", "known_error": "As it's run here, against 16 measured levels of s and p elements on a site (13 in Si or Ge), this method was 0.10 eV off on average, or 10% of the gap (42% at worst), and mostly too high, where guessing mid-gap is 31% off. That passed our mark. It gave no value for 2 more. The tests of the method as it's run here weren't blind: the calculation, and our rules for which values count, were refined after results on those cases had been seen, though nothing was fitted to them."}, "values": {"host_band_gap_eV": 1.09, "stable_charges": [2, 1, 0], "transition_levels": [{"charges": "+2/+1", "above_valence_band_eV": 0.19, "below_conduction_band_eV": 0.89}, {"charges": "+1/0", "above_valence_band_eV": 0.9, "below_conduction_band_eV": 0.19}], "capture_of_a_carrier": {"check_of_the_relaxation_energy": {"method": "r²SCAN in VASP, on its own structures, corrected for each cell's size", "in_the_first_supercell_at_one_k_point_eV": 0.05, "in_128_atoms_with_four_k_points_eV": 0.02}, "charge_before": 2, "captures": "electron", "zero_phonon_line_eV": 0.89, "relaxation_energy_eV": 0.04, "mean_phonon_energy_meV": null, "huang_rhys_factor": null, "classical_barrier_to_nonradiative_capture_eV": null, "emission_peak_if_radiative_eV": 0.85, "emission_width_at_300_K_eV": 0.11}}}}, "formation_energy_from_the_elements_in_mid_gap": {"about": "The guest comes from its element at 0 K, and any atom that it replaces returns to its own, so no compound limits their chemical potentials. The Fermi level is in the middle of HSE06's gap, and each method has its own lowest charge there. The elements have r²SCAN's structures and magnetic orders in each method, but for weak moments and moves worth under 0.05 eV, and any change that r²SCAN found in a larger supercell is added in each. Unless it's noted otherwise, the r²SCAN and rev-vdW-DF2 values are VASP's, shifted by our DFT code's difference from it on single points in r²SCAN. The HSE06 value comes from the same code and supercells as its levels, with no dispersion forces. The rev-vdW-DF2 value comes from single points in VASP on r²SCAN's structures and spins, at each charge within 0.5 eV of the lowest in r²SCAN. HSE06's and rev-vdW-DF2's formation energies haven't been checked against measurements.", "r²SCAN": {"program": "VASP, shifted towards our DFT code", "charge": 1, "energy_eV": 2.94}, "HSE06": {"program": "our DFT code", "charge": 1, "energy_eV": 3.09, "by_charge_with_fermi_level_at_valence_band_top_eV": {"+2": 2.27, "+1": 2.52, "0": 3.44}}, "rev-vdW-DF2": {"program": "VASP, shifted towards our DFT code", "charge": 1, "energy_eV": 2.64}, "agreement": {"on_the_sign": "they agree", "spread_eV": 0.45, "spread_as_percent_of_the_mean_size": 16}}, "explaining_quantities": {"about": "These are for the first supercell, and the charges that came out stable, except those whose energy is only an estimate. Each functional relaxes from the last one's structure, and stops once it's predicted to gain under 8 meV more (16 in r²SCAN, after its first step), so distances may be a few hundredths of an Å off its own minimum, or still the last one's. One k-point can split bonds that should be equal, by as much as 6% for a soft centre in a narrow gap, and so a splitting of that size doesn't show a real distortion. A guest's move off its site may be false too. Orbitals are Kohn–Sham ones at the supercell's one k-point, which misses the band edges, and count from that functional's own valence-band top with no correction for the cell's charge, so they aren't transition levels. The nearest atoms needn't all be bonded.", "host_band_edges_on_r²SCAN's_structure_with_the_mean_potentials_aligned": {"r²SCAN": {"valence_band_top_eV": 0.0, "conduction_band_bottom_eV": 0.79}, "HSE06": {"valence_band_top_eV": -0.26, "conduction_band_bottom_eV": 0.88}}, "host_static_permittivity_in_r²SCAN_principal_values": [11.7, 11.7, 11.7], "r²SCAN": {"moments_and_shares": "within VASP's atomic spheres", "nearest_atoms_of_the_replaced_atom_Å": {"Si": [2.35, 2.35, 2.36, 2.36]}, "by_charge": {"+2": {"no_atom_moved_in_this_functional": true, "nearest_atoms_Å": {"Si": [2.59, 2.63, 2.77, 2.78]}, "largest_move_of_a_host_atom_Å": 0.36, "the_cell's_moment_μB": 1, "moment_on_the_guest_μB": 0.05, "highest_filled_orbital": {"eV": -0.03, "percent_on_the_guest": 16}, "lowest_empty_orbital": {"eV": 0.44, "percent_on_the_guest": 16}}, "+1": {"no_atom_moved_in_this_functional": true, "nearest_atoms_Å": {"Si": [2.58, 2.63, 2.75, 2.75]}, "guest_off_its_site_Å": 0.08, "largest_move_of_a_host_atom_Å": 0.36, "the_cell's_moment_μB": 0, "highest_filled_orbital": {"eV": 0.3, "percent_on_the_guest": 16}, "lowest_empty_orbital": {"eV": 1.11, "percent_on_the_guest": 18}}, "0": {"nearest_atoms_Å": {"Si": [2.57, 2.58, 2.58, 3.06]}, "guest_off_its_site_Å": 0.5, "largest_move_of_a_host_atom_Å": 0.36, "the_cell's_moment_μB": 1, "moment_on_the_guest_μB": 0.06, "highest_filled_orbital": {"eV": 0.57, "percent_on_the_guest": 13}, "lowest_empty_orbital": {"eV": 1.16, "percent_on_the_guest": 9}}}}, "HSE06": {"moments_and_shares": "Hirshfeld's and Voronoi's, in our DFT code", "nearest_atoms_of_the_replaced_atom_Å": {"Si": [2.35, 2.35, 2.36, 2.36]}, "by_charge": {"+2": {"nearest_atoms_Å": {"Si": [2.57, 2.61, 2.78, 2.79]}, "largest_move_of_a_host_atom_Å": 0.37, "the_cell's_moment_μB": 1, "moment_on_the_guest_μB": 0.1, "highest_filled_orbital": {"eV": 0.12, "percent_on_the_guest": 10}, "lowest_empty_orbital": {"eV": 0.81, "percent_on_the_guest": 9}}, "+1": {"nearest_atoms_Å": {"Si": [2.57, 2.62, 2.75, 2.75]}, "guest_off_its_site_Å": 0.07, "largest_move_of_a_host_atom_Å": 0.36, "the_cell's_moment_μB": 0, "highest_filled_orbital": {"eV": 0.43, "percent_on_the_guest": 9}, "lowest_empty_orbital": {"eV": 1.51, "percent_on_the_guest": 7}}, "0": {"nearest_atoms_Å": {"Si": [2.56, 2.57, 2.57, 3.06]}, "guest_off_its_site_Å": 0.5, "largest_move_of_a_host_atom_Å": 0.35, "the_cell's_moment_μB": 1, "moment_on_the_guest_μB": 0.1, "highest_filled_orbital": {"eV": 0.69, "percent_on_the_guest": 8}, "lowest_empty_orbital": {"eV": 1.54, "percent_on_the_guest": 5}}}}, "DD-RSH-CAM": {"moments_and_shares": "Hirshfeld's and Voronoi's, in our DFT code", "nearest_atoms_of_the_replaced_atom_Å": {"Si": [2.35, 2.35, 2.36, 2.36]}, "by_charge": {"+2": {"no_atom_moved_in_this_functional": true, "nearest_atoms_Å": {"Si": [2.59, 2.63, 2.77, 2.78]}, "largest_move_of_a_host_atom_Å": 0.36, "the_cell's_moment_μB": 1, "moment_on_the_guest_μB": 0.1, "highest_filled_orbital": {"eV": 0.09, "percent_on_the_guest": 10}, "lowest_empty_orbital": {"eV": 0.78, "percent_on_the_guest": 9}}, "+1": {"no_atom_moved_in_this_functional": true, "nearest_atoms_Å": {"Si": [2.58, 2.63, 2.75, 2.75]}, "guest_off_its_site_Å": 0.08, "largest_move_of_a_host_atom_Å": 0.36, "the_cell's_moment_μB": 0, "highest_filled_orbital": {"eV": 0.37, "percent_on_the_guest": 9}, "lowest_empty_orbital": {"eV": 1.45, "percent_on_the_guest": 6}}, "0": {"nearest_atoms_Å": {"Si": [2.56, 2.57, 2.57, 3.05]}, "guest_off_its_site_Å": 0.5, "largest_move_of_a_host_atom_Å": 0.35, "the_cell's_moment_μB": 1, "moment_on_the_guest_μB": 0.1, "highest_filled_orbital": {"eV": 0.64, "percent_on_the_guest": 8}, "lowest_empty_orbital": {"eV": 1.47, "percent_on_the_guest": 5}}}}}, "structure": {"host": {"relaxed_in": "r²SCAN", "relaxed_by": "our DFT code", "origin_choice": 2, "cell": {"a": 5.444}, "sites": [["Si", "8a", 0.125, 0.125, 0.125]], "starting_structure": "a measured one from the Crystallography Open Database"}, "defect_in_r²SCAN": {"supercell_vectors_Å": [[8.167, -8.167, 0.0], [8.167, 0.0, 8.167], [0.0, -8.167, 8.167]], "the_16_nearest_atoms_from_the_guest_by_charge_Å": {"+2": [["Si", 1.53, 1.53, -1.42], ["Si", -1.56, -1.56, -1.43], ["Si", -1.57, 1.56, 1.67], ["Si", 1.56, -1.58, 1.67], ["Si", -0.04, 2.74, -2.63], ["Si", 2.74, -0.05, -2.63], ["Si", -2.76, 0.02, -2.63], ["Si", 0.03, -2.76, -2.63], ["Si", 2.75, 2.74, 0.18], ["Si", -2.76, 2.74, 0.08], ["Si", 2.74, -2.76, 0.08], ["Si", -2.76, -2.76, 0.19], ["Si", 0.03, 2.74, 2.87], ["Si", 2.74, 0.03, 2.87], ["Si", -2.76, -0.06, 2.87], ["Si", -0.05, -2.76, 2.87]], "+1": [["Si", 1.52, 1.5, -1.45], ["Si", -1.53, -1.55, -1.48], ["Si", -1.57, 1.57, 1.62], ["Si", 1.57, -1.58, 1.61], ["Si", -0.03, 2.73, -2.67], ["Si", 2.74, -0.05, -2.67], ["Si", -2.74, 0.02, -2.68], ["Si", 0.03, -2.75, -2.67], ["Si", 2.74, 2.73, 0.13], ["Si", -2.74, 2.74, 0.04], ["Si", -2.74, -2.76, 0.12], ["Si", 2.75, -2.76, 0.05], ["Si", 0.02, 2.74, 2.82], ["Si", -2.75, -0.03, 2.82], ["Si", 2.75, 0.01, 2.82], ["Si", -0.02, -2.76, 2.82]], "0": [["Si", 1.85, -1.3, 1.22], ["Si", -1.27, -1.26, -1.86], ["Si", -1.3, 1.87, 1.22], ["Si", 1.74, 1.75, -1.81], ["Si", 0.28, -2.48, 2.44], ["Si", -2.49, 0.29, 2.44], ["Si", -2.49, -2.48, -0.31], ["Si", 3.02, 0.29, 2.42], ["Si", 0.28, 3.04, 2.43], ["Si", 3.03, -2.46, -0.34], ["Si", 0.29, -2.45, -3.05], ["Si", -2.46, 0.3, -3.05], ["Si", -2.47, 3.04, -0.33], ["Si", -1.08, -1.07, 3.74], ["Si", -1.08, -3.8, 1.04], ["Si", -3.81, -1.07, 1.04]]}}}, "notes": {"on all the methods": ["Charges from +3 to −1 were calculated, in a supercell of 54 atoms whose images lie 11.5 Å apart. There, at one mean-value k-point, away from Γ, VASP relaxed 46 defect structures with PBEsol, and then, with r²SCAN, the best at each charge that the defect held. A relaxation stops, often at its first step in the second functional, once it is predicted to gain under 4 meV more in the first or 8 meV in the second (16 after its first step), and that gain is counted. One that runs out of steps may have up to 50 meV left. The size correction (after Kumagai and Oba) uses a static permittivity of 11.7. Of the structures in PBEsol, 20 began from random distortions, at charges of +3, +2, +1, 0 and −1. Where PBEsol left other forms near the best there, the lowest few were relaxed in r²SCAN too. Next, six in PBEsol began from the best structure of a nearby charge. Of the forms from PBEsol, the best with the guest on its site was also relaxed in r²SCAN, however high it lay, at 0 and −1. That stage found no clearly lower state that is counted. Since the first supercell's size can decide between close structures, one more of them, at a charge of 0, was relaxed in r²SCAN in a larger one too. No clearly lower state came of that.", "That near the valence-band top, and at so high a charge, (+2/+1) may not lie in the gap at all, given the error of the correction for the cell's size.", "Only the nearest neighbours are listed, so longer bonds may be left out.", "Every value leaves out spin–orbit coupling, which in r²SCAN narrows the host's gap by 0.02 eV (2%).", "The host was relaxed with its symmetry kept. On a coarser k-mesh that both codes took, VASP's gap with the supercell's PAW files differs from our DFT code's in HSE06 by +0.010 eV (+0.9%), and in DD-RSH-CAM by +0.034 eV (+3.1%).", "DD-RSH-CAM's share of exact exchange comes from the electronic permittivity in r²SCAN, and wasn't made self-consistent. Fitted to the screening in the random-phase approximation on r²SCAN's bands, its inverse range is 1.23 Å⁻¹.", "The search can still miss a lower structure. In 91 settled defects of a random sample, twelve further random starting structures at each charge that they held lowered the least energy at some Fermi level by over 0.1 eV in 11, in r²SCAN's first supercell. The median of those falls was 0.4 eV (17% of the gap), and the largest 1.9 eV. Counting unstable charges too, 27 of 424 states fell by over 0.1 eV. This record's values include no such further random structures.", "To scale any error here, 0.1 eV is 8.8% of this crystal's gap in HSE06. The tests and other runs of ours that the methods' notes cite mostly used earlier builds of the programs."], "on r²SCAN": ["Aligned by the mean electrostatic potential, HSE06's valence-band top lies 0.26 eV below r²SCAN's, and its conduction-band bottom 0.09 eV above r²SCAN's, whose gap is 0.79 eV with the supercell's settings. Unless it is said below, a deep level stays put while those edges move, so its depth changes by that edge's shift.", "With r²SCAN, VASP also relaxed the states that are stable or nearly so in a larger supercell, of 128 atoms whose images lie 15.4 Å apart, and corrected them likewise. That changed their energies by +0.13 eV at +2, +0.14 eV at +1, +0.15 eV at 0 and +0.17 eV at −1. In that cell they and the perfect crystal were last relaxed with four k-points in place of one, which by itself changed their energies by up to 0.17 eV. The results include those changes, while the structures and the relaxation that follows a capture are the first cell's. Any other charge takes the change of the nearest one that was repeated. Counting from the valence-band top, the first cell alone gave (+2/+1) at 0.23 eV; (+1/0) at 0.90 eV. A still larger cell might move the formation energy by up to as much again, either way.", "No negative state was found to be stable in the gap (though the crossing (0/−1) lies only 0.26 eV inside the conduction band).", "At a charge of +2, with one unpaired electron and 65% of the atoms' spin on two Si and one Br, it has 4 Si at 2.59 to 2.78 Å, where Si had 4 Si at 2.36 Å. At a charge of +1, it has 4 Si at 2.58 to 2.75 Å, where Si had 4 Si at 2.36 Å. At a charge of 0, with one unpaired electron and 51% of the atoms' spin on one Si, it has 4 Si at 2.57 to 3.06 Å, where Si had 4 Si at 2.36 Å, and lies 0.5 Å off the site.", "At a charge of +2 the defect can capture an electron from the conduction-band bottom, which frees 0.89 eV. The atoms then move, by 0.7 amu^½ Å in mass-weighted distance, and give 0.05 eV to phonons, so the emission peaks at 0.85 eV. They relax too little within the cell for the phonons' energy to be told from noise, but by a classical estimate the band is 0.12 eV wide at half its height at 300 K. As it came, that energy is 48 meV, for a Huang–Rhys factor of 1.0, which is only for information. The two states' parabolas cross 3.7 eV up, which is the classical barrier to capture without light. Any error in HSE06's gap passes into these energies. With so little relaxation the barrier can't be told from noise either. In our tests of an earlier version of this method in GaN, emission peaks were 0.15 to 0.9 eV too low, or 4 to 26% of its gap.", "Br₂ is taken as no richer than at 1000 K and 1 bar, and all else is at 0 K.", "At a charge of +3, where it isn't stable, the last carriers may be the band's own, which only so small a cell holds near the defect. The level (+2/+1) lies inside r²SCAN's own valence band, and would leave the gap if it moved with that edge to HSE06's.", "The chemical potentials rest on energies at 0 K in r²SCAN, by our DFT code, of the elements, the host and any competing phases, each relaxed within its symmetry and searched for lower magnetic states in small cells. Those phases were picked from lists of known and predicted crystals by earlier calculations and learned potentials' estimates, so one may have been missed. Unmeasured cells that seem to be only the host with a little of the guest weren't counted.", "The potentials depend on a compound that is made of molecules, and is counted as a solid at 0 K. If it's a gas in a real growth, the defect's cost could differ by an eV or more."], "on HSE06": ["Our DFT code then relaxed the perfect cell and seven of the defect's structures in HSE06, on the same lattice. The perfect cell's atoms hardly moved. The valence-band top is the perfect cell's highest level, moved by HSE06's step from its k-point to the true top, and the gap of 1.1 eV is HSE06's by our DFT code.", "At each structure's end our DFT code searched for a lower electronic state, with the net spin free. The atoms were held in that search, so it can miss a state that is lower only once they have moved. For the states that count it found none more than 0.03 eV lower.", "At a charge of −1 the defect was also relaxed from the structure and spin that it has in DD-RSH-CAM, which gave no clearly lower state that it holds tightly.", "With r²SCAN, VASP also relaxed the states that are stable or nearly so in a larger supercell, of 128 atoms whose images lie 15.4 Å apart, and corrected them likewise. That changed their energies by +0.13 eV at +2, +0.14 eV at +1, +0.15 eV at 0 and +0.17 eV at −1. In that cell they and the perfect crystal were last relaxed with four k-points in place of one, which by itself changed their energies by up to 0.17 eV. HSE06 wasn't run in that cell, and its energies at those charges are given the same changes. Any other charge takes the change of the nearest one that was repeated.", "As the Fermi level rises through the gap, the defect's charge goes from +2 to +1, then 0. (+2/+1) lies 0.25 eV above the valence-band top and 0.89 eV below the conduction-band bottom. (+1/0) lies 0.92 eV above the valence-band top and 0.22 eV below the conduction-band bottom. No negative state was found to be stable in the gap (though the crossing (0/−1) lies only 0.25 eV inside the conduction band).", "Counting from the valence-band top, the study from r²SCAN's energies, in the same gap, has (+2/+1) at 0.25 eV; (+1/0) at 0.91 eV.", "At a charge of +2, with one unpaired electron and 50% of the atoms' spin on two Si and one Br, it has 4 Si at 2.57 to 2.79 Å, where Si had 4 Si at 2.36 Å. At a charge of +1, it has 4 Si at 2.57 to 2.75 Å, where Si had 4 Si at 2.36 Å. At a charge of 0, with one unpaired electron and 42% of the atoms' spin on one Si, it has 4 Si at 2.56 to 3.06 Å, where Si had 4 Si at 2.36 Å, and lies 0.5 Å off the site.", "The defect's own relaxation in HSE06 gained 0.01 eV at +3, 0.01 eV at +2, 0.01 eV at +1, 0.00 eV at 0 and 0.02 eV at −1.", "At a charge of +2 the defect can capture an electron from the conduction-band bottom, which frees 0.89 eV. The atoms then move, by 0.6 amu^½ Å in mass-weighted distance, and give 0.03 eV to phonons, so the emission peaks at 0.86 eV. They relax too little within the cell for the phonons' energy to be told from noise, but by a classical estimate the band is 0.09 eV wide at half its height at 300 K. As it came, that energy is 48 meV, for a Huang–Rhys factor of 0.6, which is only for information. The two states' parabolas cross 7.0 eV up, which is the classical barrier to capture without light. Any error in HSE06's gap passes into these energies. With so little relaxation the barrier can't be told from noise either. This hybrid's light, as it's calculated here, wasn't checked against measurement."], "on DD-RSH-CAM": ["Our DFT code then relaxed the perfect cell and six of the defect's structures in DD-RSH-CAM, on the same lattice. The perfect cell's atoms hardly moved. The valence-band top is the perfect cell's highest level, moved by DD-RSH-CAM's step from its k-point to the true top, and the gap of 1.1 eV is DD-RSH-CAM's by our DFT code. DD-RSH-CAM's share of exact exchange falls from 100% at short range to 8% at long range, which is the inverse of the crystal's electronic permittivity, and is half way between at 0.4 Å.", "At each structure's end our DFT code searched for a lower electronic state, with the net spin free. The atoms were held in that search, so it can miss a state that is lower only once they have moved. For the states that count it found none more than 0.03 eV lower.", "With r²SCAN, VASP also relaxed the states that are stable or nearly so in a larger supercell, of 128 atoms whose images lie 15.4 Å apart, and corrected them likewise. That changed their energies by +0.13 eV at +2, +0.14 eV at +1, +0.15 eV at 0 and +0.17 eV at −1. In that cell they and the perfect crystal were last relaxed with four k-points in place of one, which by itself changed their energies by up to 0.17 eV. DD-RSH-CAM wasn't run in that cell, and its energies at those charges are given the same changes. Any other charge takes the change of the nearest one that was repeated.", "As the Fermi level rises through the gap, the defect's charge goes from +2 to +1, then 0. (+2/+1) lies 0.19 eV above the valence-band top and 0.89 eV below the conduction-band bottom. (+1/0) lies 0.90 eV above the valence-band top and 0.19 eV below the conduction-band bottom. No negative state was found to be stable in the gap (though the crossing (0/−1) lies only 0.22 eV inside the conduction band).", "Counting from the valence-band top, the study from r²SCAN's energies, in HSE06's gap of 1.1 eV, has (+2/+1) at 0.25 eV; (+1/0) at 0.91 eV. That puts (+2/+1) 0.89 eV and (+1/0) 0.23 eV below HSE06's conduction-band bottom.", "At a charge of +2, with one unpaired electron and 48% of the atoms' spin on two Si and one Br, it has 4 Si at 2.59 to 2.78 Å, where Si had 4 Si at 2.36 Å. At a charge of +1, it has 4 Si at 2.58 to 2.75 Å, where Si had 4 Si at 2.36 Å. At a charge of 0, with one unpaired electron and 40% of the atoms' spin on one Si, it has 4 Si at 2.56 to 3.05 Å, where Si had 4 Si at 2.36 Å, and lies 0.5 Å off the site.", "The defect's own relaxation in DD-RSH-CAM gained 0.01 eV at +3, 0.00 eV at +2, 0.00 eV at +1, 0.01 eV at 0 and 0.01 eV at −1.", "At a charge of +2 the defect can capture an electron from the conduction-band bottom, which frees 0.89 eV. The atoms then move, by 0.7 amu^½ Å in mass-weighted distance, and give 0.04 eV to phonons, so the emission peaks at 0.85 eV. They relax too little within the cell for the phonons' energy to be told from noise, but by a classical estimate the band is 0.11 eV wide at half its height at 300 K. As it came, that energy is 46 meV, for a Huang–Rhys factor of 0.9, which is only for information. The two states' parabolas cross 4.4 eV up, which is the classical barrier to capture without light. Any error in DD-RSH-CAM's gap passes into these energies. With so little relaxation the barrier can't be told from noise either. This hybrid's light, as it's calculated here, wasn't checked against measurement."]}, "run_times": ["HSE06 single point, with a search for lower states, in our DFT code, 2 runs (54 atoms): 8 to 11 s each on one H100.", "HSE06 relaxation, with a search for lower states, in our DFT code, 4 runs (54 atoms): 10 to 17 s each on one H200.", "HSE06 band edges of the host in our DFT code (2 atoms): 4 s on 16 vCPUs (AMD EPYC).", "HSE06 relaxation, with a search for lower states, in our DFT code, 4 runs (54 atoms): 13 to 22 s each on one H100.", "DD-RSH-CAM single point, with a search for lower states, in our DFT code (54 atoms): 16 s on one H100.", "DD-RSH-CAM relaxation, with a search for lower states, in our DFT code, 2 runs (54 atoms): 11 to 19 s each on one H100.", "DD-RSH-CAM band edges of the host in our DFT code (2 atoms): 5 s on 16 vCPUs (AMD EPYC).", "DD-RSH-CAM relaxation, with a search for lower states, in our DFT code, 5 runs (54 atoms): 16 to 27 s each on one H200.", "DD-RSH-CAM single point, with a search for lower states, in our DFT code (54 atoms): 11 s on one H200.", "HSE06 single point of a reference in our DFT code, 2 runs (2 to 4 atoms): 7 to 9 s each on 8 vCPUs (AMD EPYC).", "r²SCAN single point, with a search for lower states, in our DFT code, 4 runs (54 atoms): 26 to 32 s each on 8 vCPUs (AMD EPYC).", "r²SCAN single point of a reference in our DFT code, 2 runs (2 to 4 atoms): 3 s each on 8 vCPUs (AMD EPYC).", "G₀W₀ of the host in our DFT code (2 atoms): 4 s on 32 vCPUs (AMD EPYC).", "G₀W₀ of a doped supercell in our DFT code (54 atoms): 28 s on 16 vCPUs (AMD EPYC)."]}